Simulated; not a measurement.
{"formula": "K2Ru(SO4)2·6H2O", "space_group": "P2_1/c", "property": "Mössbauer parameters", "of": {"nucleus": "99Ru"}, "method": {"name": "r²SCAN", "program": "dft", "known_error": "In our tests its isomer shifts missed 11 measured ones by 0.06 mm/s on average, of a range of 1.9."}, "notes": ["The parameters are for atoms at rest. Velocities are for the γ ray of 89.4 keV. The coupling is eQVzz, for the excited level's tabulated quadrupole moment Q of +231 mb (Stone, IAEA, INDC(NDS)-0833, 2021).", "The isomer shift is against Ru metal, from the density at the nucleus by a straight line that is fitted to the measured shifts of 11 sites. Four of those are complex ions, which we calculated in salts of our own choice. We haven't compared this nucleus's calculated couplings with measured ones.", "The remaining notes are on the crystal's structure and ground state.", "The gap in r²SCAN is typically 20 to 30% too narrow, by our tests."], "values": {"sites": {"Ru": {"isomer_shift_mm_per_s": -1.04, "quadrupole_coupling_mm_per_s": -0.26, "Vzz_1e21_V_per_m2": -3.33, "asymmetry": 0.44, "Vzz_axis": "towards a neighbouring O"}}}, "structure": {"cell": {"a": 6.142, "b": 12.257, "c": 8.863, "beta": 104.89}, "sites": [["K", "4e", 0.3531, 0.155, 0.6422], ["Ru", "2a", 0, 0, 0], ["H", "4e", 0.0026, 0.1918, 0.8623], ["H", "4e", 0.0683, 0.6028, 0.7692], ["H", "4e", 0.0951, 0.1222, 0.2569], ["H", "4e", 0.3237, 0.0871, 0.2209], ["H", "4e", 0.3314, 0.6478, 0.5283], ["H", "4e", 0.3514, 0.559, 0.4067], ["S", "4e", 0.2714, 0.6318, 0.0843], ["O", "4e", 0.041, 0.1186, 0.832], ["O", "4e", 0.0486, 0.6705, 0.1004], ["O", "4e", 0.1706, 0.1136, 0.1728], ["O", "4e", 0.2441, 0.57, 0.9375], ["O", "4e", 0.3173, 0.5688, 0.508], ["O", "4e", 0.379, 0.5599, 0.2173], ["O", "4e", 0.4217, 0.727, 0.085]], "relaxed_in": "r²SCAN", "starting_structure": "a calculated one from the Materials Project"}, "ground_state": {"method": "r²SCAN", "program": "dft", "energy_above_hull_meV_per_atom": 27, "magnetic_order": "none"}, "notes_on_the_results": {"notes": ["By Löwdin's projections, Ru's d orbitals hold 6.90 electrons, and dxy + dx²−y² − (dxz + dyz)/2 − dz² is −0.02, with z along the axis of Vzz. These counts move charge from anions to cations, so they compare only between sites with like neighbours, and to about 0.03 electron. A positive imbalance makes Vzz more positive, but uneven p orbitals, which aren't counted, often outweigh it."]}, "run_times": {"this_property": ["r²SCAN single point with electric field gradients (62 atoms, 72 k-points): 23 s on 16 vCPUs (AMD EPYC).", "r²SCAN single point (62 atoms, 72 k-points): 37 s on 16 vCPUs (AMD EPYC).", "Together these used 16 vCPU-minutes."]}}